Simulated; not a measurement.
{"formula": "Hf2Ir3Pt3", "space_group": "Pmmm", "property": "optical response and colour of a metal", "method": {"name": "r²SCAN", "program": "dft", "known_error": "In our tests on 21 metals, its reflectance near 633 nm missed the measured one by 4 percentage points in the median, but by 19 to 28 in copper, TiN and AuAl₂, and in an earlier test by 38 in VN."}, "notes": ["The spectrum is that of independent particles, without local fields or spin–orbit coupling. The free electrons' damping isn't calculated, but taken as 0.1 eV. The transitions between bands are smeared by 0.1 eV, and their lifetimes, which would smooth peaks and dips, are left out.", "A reflectance is a flat surface's at normal incidence, and the colour is that of its mirror reflection in daylight. They and ε are means over polarisations. The film is free-standing and has that mean ε, and the sunlight is AM1.5G. The sphere is far smaller than the wavelength, and a value for a range is a mean over photon energy. The dip is the lowest clear local minimum from 390 to 750 nm, and its place is only rough.", "The lowest plasmon is taken as the first energy at which ε₁ rises through zero with an ε₂ under 2, or under 5 if that zero is sharp. The strongest peak of energy loss can lie far higher. Over 8 eV ε₁ often grazes zero, so the plasmon can be many eV wide, and another zero could have counted. Its energy hasn't been tested against measurement."], "structure": {"cell": {"a": 3.967, "b": 4.016, "c": 7.845}, "sites": [["Hf", "2q", 0, 0, 0.2465], ["Ir", "1b", 0.5, 0, 0], ["Ir", "1d", 0.5, 0, 0.5], ["Ir", "1e", 0, 0.5, 0], ["Pt", "1g", 0, 0.5, 0.5], ["Pt", "2t", 0.5, 0.5, 0.2482]], "relaxed_in": "r²SCAN", "starting_structure": "a calculated one from the Alexandria database"}, "values": {"unscreened_plasma_energy_of_free_electrons_eV": 4.92, "least_unscreened_plasma_energy_over_polarisations_eV": 4.35, "polarisation_of_plasmon_and_onset": "along b", "lowest_plasmon_eV": 13.87, "interband_onset_eV": null, "reflectance_percent": {"450 nm": 53, "550 nm": 46, "633 nm": 49, "650 nm": 49}, "permittivity_at_633_nm": {"ε1": 9.8, "ε2": 20}, "dip_in_reflectance": {"wavelength_nm": 550, "reflectance_percent": 46}, "interband_ε2": {"0.5 eV": 23, "0.75 eV": 23, "1 eV": 28, "1.25 eV": 26, "1.5 eV": 24, "2 eV": 20, "3 eV": 30, "5 eV": 13}, "colour_CIELAB": {"L*": 74, "a*": 4, "b*": -6, "C*": 7}, "sunlight_absorbed_by_an_opaque_piece_percent": 46, "daylight_through_a_10_nm_film_percent": 23, "width_of_hyperbolic_range_eV": 0.0, "absorption_of_a_small_sphere_in_water_um2_per_um3": {"400 to 700 nm": 7.6, "700 to 1350 nm": 4.8}, "mean_interband_ε2_from_800_to_2500_nm": 25}, "ground_state": {"method": "r²SCAN", "program": "dft", "energy_above_hull_meV_per_atom": 17, "magnetic_order": "none"}, "notes_on_the_results": {"notes": ["The free electrons' plasma energy is 4.92 eV (5.0 along a, 5.4 along b and 4.4 along c). The plasmon is given for light polarised along b, where the crystal conducts best. That polarisation's ε₁ first rises through zero at 0.78 eV, but with an ε₂ of 31 that is too damped to count as a plasmon. The lowest zero that is sharp, or has little loss, is the plasmon at 13.87 eV.", "Up to 8 eV, the mean ε₂ of the transitions between bands has local peaks of 28 at 1.0 eV and 30 at 3.0 eV. For light polarised along b, the ε₂ of the transitions between bands is already over 1 at 0.3 eV, the lowest energy that is looked at, so no onset is given. A clear window, in which it stays under 1 just above the plasmon, is looked for only where the plasmon lies under 5 eV.", "At 633 nm, depending on the polarisation, it reflects 49% along a, 46% along b and 52% along c, a contrast of 7 points by the unrounded values.", "The absorption of a small sphere of it in water has no strong, clear peak between 0.5 and 5 eV, but rises to 38 μm² per μm³ by 5 eV. The sphere's plasmon needs ε₁ near −3.5 and a small ε₂.", "From 1.04 eV to 1.53 eV, ε₁ is negative for one polarisation and positive for another, and that is the widest of several such stretches. But to count as hyperbolic it has to be larger in size than ε₂ in both, and no such range is 0.05 eV wide. Within that stretch it comes nearest at 1.20 eV, where ε is 9.3 + 26i along a, −2.8 + 33i along b and 12 + 24i along c."]}, "run_times": {"this_property": ["r²SCAN single point with independent-particle optics (8 atoms, 448 k-points, 224-point k-mesh for the optics, 159 bands, k·p interpolation between the k-points): 2.1 min on 4 vCPUs (AMD EPYC)."]}}